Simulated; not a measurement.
{"material": "amorphous SiO₂/largely crystalline HfO₂ with an oxide layer of 50% Ce and 50% Po", "family": "dipole layers between amorphous silica and largely crystalline hafnia", "design": {"dopant": "Ce", "codopant": "Po", "share": 50}, "added_cations_1e14_per_cm2": {"Ce": 3.63, "Po": 3.63}, "method": "Learned potentials made this structure. NEP89 quenched the two films, and PET-MAD relaxed them, and then, with every mass set to 25 u, melted the middle of the stack at 5000 K, held it at 3200 K for 4.5 ps, cooled it to 1400 K in 9 ps and then to 100 K, and relaxed it. r²SCAN at 500 eV (PAW, Γ point, dipole correction) then relaxed it for up to 12 steps, towards 0.12 eV/Å. Atoms tagged 0 stayed where the potentials put them, and those tagged 2 moved as one body. The undoped stacks' and crystalline oxides' values were calculated beforehand in the DFT code, with the same PAW files. A threshold shift is the vacuum step of a blank, which is the same stack with a layer of HfO₂, less this stack's.", "check_against_measurements": "This method missed its check: for six elements, differences between mean shifts were 0.32 V off, where 0.25 was allowed and predicting no change gives 0.44. That supports a large change's direction, and not its size. The other quantities are unchecked. No measured shift was compared for Ce. No measured shift was compared for Po.", "limits": "There is no silicon channel, gate metal or fixed charge, and the layer was put at the interface by hand. The potentials have no explicit long-range electrostatics. PET-MAD's energies favour large dipoles more than r²SCAN's do, so it probably exaggerates differences between layers. The slab's free faces can set its gap. The melt's height is fixed by an assumed volume for each oxide, which the added thickness mostly repeats.", "note": "This is one small glass. Its step scatters from glass to glass by 0.6 to 1.2 V, depending on the layer, so only the mean of many is a prediction. A state's shares are as the DFT code divides it among the atoms, and another division would give other shares.", "zero_of_the_shifts": "The blank only adds HfO₂ to HfO₂, which should shift nothing, yet its vacuum step lies 0.26 ± 0.05 V from that of the stack with no layer, for an unknown cause. So the zero of these shifts is unsure by about that much, and those from the blank were mostly more negative than the measured ones.", "threshold_shift_of_all_cells_V": {"mean": -0.741, "standard_error": 0.06, "cells": 122, "mean_from_the_stack_with_no_layer": -0.474}, "left_out_of_the_mean_because": "the gap was under 0.2 eV", "r2SCAN": {"vacuum_step_hafnia_less_silica_eV": 1.08, "slab_gap_eV": 0.056, "highest_filled_state_shares": {"O": 0.95, "Si": 0.0, "Hf": 0.05, "Po": 0.0, "Ce": 0.0}, "lowest_empty_state_shares": {"O": 0.44, "Si": 0.03, "Hf": 0.01, "Po": 0.52, "Ce": 0.01}, "threshold_shift_V": -2.462, "largest_force_left_eV_per_angstrom": 0.154, "dopants": {"Ce": {"effective_coordination_number": 5.28, "oxygen_bond_angstrom": 2.245, "share_of_its_oxygens_on_Si": 0.05, "share_of_its_oxygens_on_Hf": 0.8}, "Po": {"effective_coordination_number": 3.59, "oxygen_bond_angstrom": 2.102, "share_of_its_oxygens_on_Si": 0.47, "share_of_its_oxygens_on_Hf": 0.4}}, "Si_O_Si_bridges": 40, "oxygens_on_one_Si": 16, "O_O_bonds": 0}, "structure_from_the_learned_potentials": {"cell_angstrom": [10.5, 10.5, 30.0], "elements": "O O O O O O O O Si O Si O O O Si O Si O O Si O Si O O Si Si Si O O O Si O O O Si O Si O O O Si O O O O O O O O Si Si Si Si O Si O O O O Si O O Si O Si O Si O O O Si Si Hf O O Hf Hf O O O O Hf O O O O O Hf O Hf O O O O Hf O O Hf O Hf O Hf O O O O O O Hf O O O O Hf Hf Hf O Hf O O Hf O O O Hf O Hf O O O Hf Hf O O Hf O Hf O O O Hf O Hf O O O O O Po O O O O O O O Ce Ce O O O Po Po O Ce O Po Ce", "tags": "001010101101101100101000000111100101010101101000101000101111001110101011212122221212212111121121211212122211222212112122112122122122112111121211111111111111111111111111", "positions_angstrom": [[5.346, 7.885, 5.76], [6.791, 5.822, 6.161], [5.391, 0.316, 10.093], [0.037, 2.566, 6.976], [1.293, 5.938, 14.328], [3.437, 4.273, 8.395], [8.827, 2.525, 12.196], [1.665, 0.792, 6.008], [4.245, 10.045, 10.955], [7.328, 1.985, 10.194], [1.586, 2.216, 6.77], [0.308, 6.725, 12.049], [9.71, 8.313, 10.414], [2.336, 8.826, 7.507], [6.958, 0.528, 9.716], [0.912, 1.738, 12.547], [7.77, 0.373, 6.609], [4.191, 5.452, 6.137], [8.635, 7.413, 15.85], [1.474, 7.513, 7.983], [7.615, 4.463, 10.506], [8.383, 5.905, 6.43], [7.542, 0.557, 8.205], [5.347, 9.317, 7.957], [9.937, 8.491, 6.22], [5.214, 8.133, 9.071], [2.143, 9.734, 6.146], [1.836, 2.865, 10.412], [3.399, 0.124, 14.242], [4.003, 8.678, 10.046], [8.803, 9.162, 11.474], [5.153, 6.782, 8.156], [8.458, 3.424, 8.296], [1.341, 7.558, 20.951], [2.932, 2.97, 9.21], [2.944, 0.517, 11.179], [5.375, 6.476, 6.559], [10.322, 0.351, 17.264], [8.534, 5.994, 8.056], [6.087, 4.75, 15.375], [9.028, 3.075, 6.798], [4.702, 5.176, 11.549], [9.838, 5.475, 9.96], [8.937, 9.77, 6.31], [3.443, 2.862, 12.465], [9.098, 7.178, 5.684], [3.725, 9.862, 5.704], [1.899, 6.135, 7.203], [7.732, 9.93, 10.571], [8.52, 4.809, 9.166], [4.417, 9.391, 13.994], [2.922, 4.879, 6.964], [5.168, 9.394, 6.328], [10.449, 7.977, 7.675], [0.276, 7.428, 19.752], [0.84, 8.941, 5.441], [6.366, 7.614, 10.146], [9.552, 10.358, 12.367], [8.139, 8.064, 12.5], [9.826, 1.399, 12.912], [6.382, 10.398, 5.895], [2.355, 1.893, 8.157], [0.042, 6.882, 10.472], [4.347, 2.852, 10.09], [7.534, 3.033, 11.353], [8.192, 1.866, 6.101], [4.654, 3.545, 11.544], [2.261, 3.598, 6.173], [1.399, 7.145, 9.563], [8.988, 4.465, 5.946], [2.278, 1.935, 11.704], [3.165, 4.344, 17.449], [3.857, 2.373, 24.133], [3.751, 5.409, 18.566], [2.568, 4.126, 24.503], [9.883, 8.875, 16.888], [1.192, 4.125, 23.034], [0.069, 9.375, 22.737], [7.849, 5.868, 22.543], [7.844, 9.37, 22.542], [2.276, 2.617, 15.74], [3.854, 9.373, 24.134], [6.688, 0.426, 20.636], [5.322, 5.874, 22.736], [5.008, 7.623, 24.555], [1.592, 0.711, 20.928], [2.596, 9.373, 22.551], [7.864, 5.835, 20.298], [8.602, 9.88, 15.649], [2.636, 5.894, 20.451], [4.825, 9.542, 12.384], [7.814, 7.622, 24.495], [0.243, 2.254, 19.426], [5.831, 9.101, 18.632], [1.191, 7.626, 23.035], [6.311, 5.661, 18.887], [2.563, 0.623, 24.505], [4.871, 7.286, 18.489], [3.784, 4.242, 20.833], [3.859, 5.873, 24.131], [1.271, 4.202, 20.938], [6.443, 4.124, 23.029], [2.046, 3.606, 18.365], [10.254, 7.626, 24.559], [5.01, 4.124, 24.556], [2.566, 7.626, 24.507], [9.256, 0.084, 20.108], [6.605, 2.541, 18.919], [9.102, 9.373, 24.126], [2.599, 5.877, 22.55], [0.072, 2.375, 22.737], [5.318, 9.375, 22.739], [0.883, 6.06, 19.081], [9.104, 2.374, 24.127], [2.56, 7.133, 15.593], [8.59, 1.39, 16.309], [5.005, 0.624, 24.558], [0.629, 0.253, 19.23], [7.812, 0.626, 24.491], [10.252, 0.624, 24.555], [5.254, 3.972, 19.524], [3.987, 7.295, 20.234], [7.815, 4.126, 24.504], [6.767, 7.549, 20.841], [6.435, 0.625, 23.026], [7.846, 2.382, 22.543], [7.718, 9.185, 20.122], [0.075, 5.876, 22.742], [10.257, 4.122, 24.557], [8.311, 8.722, 18.176], [1.189, 0.625, 23.033], [9.104, 5.872, 24.129], [9.27, 7.463, 20.355], [6.656, 4.178, 20.948], [6.438, 7.625, 23.025], [3.647, 7.956, 14.183], [6.921, 9.03, 16.511], [0.167, 4.771, 16.638], [7.043, 0.472, 17.327], [2.597, 2.371, 22.552], [10.434, 4.148, 18.606], [5.32, 2.375, 22.738], [2.307, 2.568, 20.407], [0.48, 8.674, 18.703], [8.838, 5.688, 18.363], [2.486, 0.567, 18.329], [9.014, 2.932, 17.552], [4.436, 1.004, 16.507], [0.604, 4.077, 14.85], [9.208, 5.118, 14.415], [0.819, 8.193, 15.597], [4.577, 3.464, 17.325], [9.144, 4.164, 20.283], [9.706, 1.671, 14.507], [6.118, 3.105, 12.186], [6.188, 7.159, 16.795], [7.673, 5.511, 16.643], [9.855, 7.074, 13.934], [5.747, 9.368, 14.906], [3.434, 7.82, 17.201], [4.205, 2.096, 19.823], [6.11, 6.743, 11.992], [5.163, 2.914, 15.299], [2.891, 5.157, 16.103], [8.3, 2.184, 20.239], [7.015, 2.226, 15.33], [2.434, 0.658, 16.158], [5.242, 0.75, 18.635]]}, "structure_after_r2SCAN": {"cell_angstrom": [10.5, 10.5, 30.0], "elements": "O O O O O O O O Si O Si O O O Si O Si O O Si O Si O O Si Si Si O O O Si O O O Si O Si O O O Si O O O O O O O O Si Si Si Si O Si O O O O Si O O Si O Si O Si O O O Si Si Hf O O Hf Hf O O O O Hf O O O O O Hf O Hf O O O O Hf O O Hf O Hf O Hf O O O O O O Hf O O O O Hf Hf Hf O Hf O O Hf O O O Hf O Hf O O O Hf Hf O O Hf O Hf O O O Hf O Hf O O O O O Po O O O O O O O Ce Ce O O O Po Po O Ce O Po Ce", "tags": "001010101101101100101000000111100101010101101000101000101111001110101011212122221212212111121121211212122211222212112122112122122122112111121211111111111111111111111111", "positions_angstrom": [[5.346, 7.885, 5.76], [6.791, 5.822, 6.161], [5.404, 0.331, 10.073], [0.037, 2.566, 6.976], [1.494, 5.592, 14.082], [3.437, 4.273, 8.395], [8.873, 2.476, 12.177], [1.665, 0.792, 6.008], [4.282, 10.012, 10.899], [7.398, 1.932, 10.211], [1.586, 2.216, 6.77], [0.452, 6.678, 11.973], [9.658, 8.194, 10.393], [2.336, 8.826, 7.507], [6.981, 0.5, 9.714], [0.938, 1.61, 12.45], [7.77, 0.373, 6.609], [4.191, 5.452, 6.137], [8.89, 7.178, 15.719], [1.474, 7.513, 7.983], [7.647, 4.446, 10.524], [8.383, 5.905, 6.43], [7.542, 0.557, 8.205], [5.347, 9.317, 7.957], [9.937, 8.491, 6.22], [5.214, 8.133, 9.071], [2.143, 9.734, 6.146], [1.853, 2.837, 10.411], [3.344, -0.447, 14.148], [3.952, 8.701, 9.968], [8.74, 9.044, 11.431], [5.153, 6.782, 8.156], [8.458, 3.424, 8.296], [1.528, 7.399, 20.771], [2.932, 2.97, 9.21], [3.043, 0.496, 11.24], [5.375, 6.476, 6.559], [10.496, 0.154, 17.078], [8.534, 5.994, 8.056], [6.252, 4.546, 15.136], [9.028, 3.075, 6.798], [4.802, 5.205, 11.633], [9.882, 5.419, 9.915], [8.937, 9.77, 6.31], [3.46, 2.864, 12.458], [9.098, 7.178, 5.684], [3.725, 9.862, 5.704], [1.899, 6.135, 7.203], [7.679, 9.805, 10.5], [8.52, 4.809, 9.166], [4.584, 9.118, 13.896], [2.922, 4.879, 6.964], [5.168, 9.394, 6.328], [10.449, 7.977, 7.675], [0.462, 7.256, 19.586], [0.84, 8.941, 5.441], [6.218, 7.565, 10.245], [9.502, 10.268, 12.255], [8.023, 7.935, 12.432], [9.851, 1.285, 12.816], [6.382, 10.398, 5.895], [2.355, 1.893, 8.157], [0.076, 6.823, 10.439], [4.358, 2.896, 10.092], [7.573, 3.003, 11.356], [8.192, 1.866, 6.101], [4.682, 3.572, 11.556], [2.261, 3.598, 6.173], [1.426, 7.145, 9.548], [8.988, 4.465, 5.946], [2.321, 1.914, 11.695], [3.361, 4.122, 17.26], [4.015, 2.197, 23.951], [3.925, 5.199, 18.358], [2.726, 3.95, 24.321], [10.094, 8.658, 16.722], [1.349, 3.949, 22.851], [0.227, 9.199, 22.554], [8.007, 5.692, 22.36], [8.001, 9.194, 22.36], [2.405, 2.405, 15.576], [4.011, 9.197, 23.952], [6.841, 0.212, 20.426], [5.48, 5.698, 22.553], [5.166, 7.447, 24.372], [1.743, 0.552, 20.74], [2.753, 9.197, 22.368], [8.029, 5.658, 20.136], [8.786, 9.651, 15.487], [2.826, 5.739, 20.29], [4.988, 9.305, 12.235], [7.971, 7.446, 24.312], [0.354, 2.065, 19.199], [5.969, 8.881, 18.322], [1.348, 7.45, 22.853], [6.49, 5.457, 18.672], [2.72, 0.447, 24.322], [5.062, 7.042, 18.232], [3.969, 4.073, 20.654], [4.017, 5.697, 23.949], [1.443, 4.025, 20.708], [6.6, 3.949, 22.846], [2.229, 3.395, 18.158], [10.412, 7.45, 24.376], [5.167, 3.948, 24.373], [2.723, 7.45, 24.324], [9.429, -0.103, 19.965], [6.824, 2.366, 18.743], [9.26, 9.197, 23.944], [2.757, 5.701, 22.367], [0.229, 2.2, 22.555], [5.476, 9.199, 22.556], [1.077, 5.896, 18.914], [9.262, 2.198, 23.944], [2.801, 6.805, 15.277], [8.762, 1.198, 16.174], [5.163, 0.448, 24.375], [0.759, 0.09, 19.089], [7.97, 0.45, 24.309], [10.41, 0.448, 24.373], [5.437, 3.778, 19.356], [4.142, 7.15, 19.942], [7.973, 3.951, 24.322], [6.928, 7.367, 20.622], [6.593, 0.449, 22.843], [8.004, 2.206, 22.36], [7.92, 9.0, 19.995], [0.232, 5.7, 22.56], [10.414, 3.947, 24.375], [8.512, 8.526, 17.993], [1.346, 0.449, 22.851], [9.261, 5.696, 23.946], [9.454, 7.283, 20.177], [6.834, 4.004, 20.76], [6.596, 7.449, 22.843], [4.142, 7.494, 13.78], [7.115, 8.836, 16.398], [0.498, 4.783, 16.519], [7.25, 0.288, 17.188], [2.755, 2.195, 22.369], [10.642, 4.002, 18.456], [5.477, 2.199, 22.555], [2.501, 2.394, 20.251], [0.671, 8.497, 18.527], [9.025, 5.506, 18.206], [2.643, 0.41, 18.178], [9.257, 2.888, 17.179], [4.601, 0.739, 16.279], [0.727, 3.827, 14.829], [9.329, 4.868, 14.342], [1.053, 7.885, 15.408], [4.769, 3.227, 17.143], [9.325, 3.996, 20.1], [9.82, 1.48, 14.401], [6.136, 3.052, 12.157], [6.424, 6.936, 16.554], [7.872, 5.244, 16.501], [10.04, 6.805, 13.906], [5.952, 9.152, 14.7], [3.668, 7.569, 16.819], [4.384, 1.927, 19.636], [5.927, 6.98, 12.18], [5.355, 2.741, 15.138], [3.181, 4.92, 15.878], [8.474, 2.024, 20.14], [7.164, 1.986, 15.149], [2.588, 0.456, 16.106], [5.435, 0.557, 18.474]]}, "run_times": ["melt and quench of 2 cells with the learned potential PET-MAD, 64 runs (168 atoms): 2,161 to 6,933 s each on 4 vCPUs (AMD EPYC, Intel Xeon).", "r²SCAN relaxation, 127 runs (168 atoms): 713 to 6,654 s each on 16 vCPUs (AMD EPYC, Intel Xeon).", "HSE06 single point, 4 runs (168 atoms): 959 to 1,657 s each on 16 vCPUs (AMD EPYC, Intel Xeon).", "r²SCAN relaxation, with no result as it passed its time limit: 21,604 s on 16 vCPUs (Intel Xeon)."]}